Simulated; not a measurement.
{"formula": "Rb2KVF6", "space_group": "P-1", "property": "magnetic ground state among collinear orders", "method": {"name": "r²SCAN+U (U = 1 eV on V)", "program": "dft", "known_error": "On oxides and halides with a U in our tests, it told rightly whether a magnet has a net moment or is an antiferromagnet in 158 of 184, missed measured ordered moments by 0.3 μB on average, and gave an order to 10 of 11 that really have none. Its competing phases and elements may have used any of our builds. Put on one zero, their energies agreed within 0.13 meV per atom in nine of ten, but about one magnetic run in fifty ended in another state."}, "notes": ["The moments are spins alone, and a site's is that within a sphere whose radius is about 0.4 of its atom's shortest bond.", "In our tests on five chlorides and bromides, the gap in r²SCAN with a U was up to 1.5 eV too narrow. We have tested no fluoride, whose gap may be several eV too narrow.", "With a U, an order of the d orbitals can distort a crystal far more than it really does."], "caution": "Some of these results are doubtful; see the notes after them.", "values": {"magnetic_order": "ferromagnetic", "kind_of_order_is_decided_in_this_method": false, "net_moment_μB_per_formula_unit": 2.0, "magnetisation_T": 0.13, "site_moments_μB": {"V": 1.54}}, "structure": {"cell": {"a": 6.21, "b": 6.213, "c": 6.281, "alpha": 60.96, "beta": 89.97, "gamma": 60.09}, "sites": [["Rb", "2i", 0.2503, 0.5021, 0.7418], ["K", "1a", 0, 0, 0], ["V", "1f", 0.5, 0, 0.5], ["F", "2i", 0.2479, 0.9913, 0.3267], ["F", "2i", 0.2615, 0.436, 0.3074], ["F", "2i", 0.3407, 0.9628, 0.7712]], "relaxed_in": "r²SCAN+U (U = 1 eV on V)", "starting_structure": "a calculated one from the Alexandria database"}, "ground_state": {"method": "r²SCAN+U", "program": "dft", "energy_above_hull_meV_per_atom": 0}, "notes_on_the_results": {"notes": ["The lowest orders that were compared lie within 1 meV per magnetic atom of each other, so in this method the crystal would order only below about 10 K, if at all, unless other pairs of spins couple more strongly.", "The crystal's relaxation began in space group I4/m with 10 atoms in the primitive cell, and didn't keep that symmetry.", "The magnetic order is undecided, since the lowest states are too close to rank with confidence. One of them has opposed spins and no net moment, and the values are for another.", "This is the lowest state found from nine collinear starts. With the full k-points, and relaxed only where that promised a gain, the best other state, in which the share of V–V pairs that are opposed is 2/3 at 6.21 Å, none at 6.28 Å and half at 6.34 Å, lies within 0.1 meV per V of it.", "The electrons with a U may settle in several states, and this is the lowest that a search found in this cell. The orbitals with a U have less symmetry than the starting structure, and the atoms were free to follow. A run that starts from free atoms' orbitals, with high parallel spins, ends instead in another insulating state. That lies 2 meV per atom above the lowest state that a search of the orbitals finds, with both on a starting guess that a learned potential had relaxed and DFT hadn't."]}}